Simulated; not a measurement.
{"formula": "LiBiPd2O4", "space_group": "P4/nmm", "property": "Seebeck coefficient against doping and temperature", "of": {"carriers": "electrons"}, "method": {"name": "Boltzmann equation at a constant relaxation time, on HSE06's bands with spin–orbit coupling, as our own script fitted them to its levels and r²SCAN's", "program": "The DFT code and BoltzTraP2 26.3.1", "known_error": "In our tests on 16 doped crystals with gaps under 1 eV in r²SCAN, it missed 66 measured coefficients by 20 μV/K in the median, and nine in ten by under 70."}, "notes": ["BoltzTraP2 interpolated the bands from 118 k-points that symmetry leaves distinct, and misses further points near the edges by about 2 meV.", "Each mass is that of one parabolic band with as many electrons and the same conductivity or Seebeck coefficient.", "The values without an axis are for grains of all orientations side by side.", "While one sign of carrier conducts, the coefficient depends on how the relaxation time changes with energy, and not on its length. The second set of values has scattering in proportion to the density of states, which in doped crystals missed measurements by more, nearly always falling short, and sometimes had the wrong sign.", "Doping only moves the Fermi level in the static crystal's bands, which is crude at 10²¹ per cm³. Phonon drag and polarons are left out, and whether the crystal can be so doped or so heated isn't calculated."], "caution": "Some of these results are doubtful; see the notes after them.", "values": {"net_doping_per_cm3": [1e+18, 1e+19, 1e+20, 1e+21], "seebeck_coefficient_microvolt_per_K": {"300 K": [-466, -271, -105, -30], "600 K": [-558, -362, -177, -64], "900 K": [-618, -420, -231, -95]}, "seebeck_coefficient_with_scattering_by_density_of_states_microvolt_per_K": {"300 K": [-416, -224, -69, 4], "600 K": [-504, -307, -126, 2], "900 K": [-554, -357, -167, -13]}, "seebeck_coefficient_by_axis_microvolt_per_K": {"a": {"300 K": [-466, -272, -105, -28], "600 K": [-558, -361, -176, -61], "900 K": [-617, -420, -230, -93]}, "c": {"300 K": [-466, -271, -105, -33], "600 K": [-559, -362, -178, -70], "900 K": [-620, -423, -234, -100]}}, "conductivity_over_relaxation_time_1e18_per_ohm_m_s": {"300 K": [0.054, 0.54, 5.2, 39], "600 K": [0.051, 0.51, 4.9, 37], "900 K": [0.047, 0.47, 4.5, 34]}, "conductivity_over_relaxation_time_by_axis_1e18_per_ohm_m_s": {"a": {"300 K": [0.058, 0.57, 5.5, 41], "600 K": [0.054, 0.54, 5.2, 39], "900 K": [0.05, 0.5, 4.8, 36]}, "c": {"300 K": [0.047, 0.47, 4.4, 35], "600 K": [0.044, 0.44, 4.2, 34], "900 K": [0.041, 0.4, 3.9, 31]}}, "undoped_seebeck_coefficient_microvolt_per_K": {"900 K": -356}, "undoped_seebeck_coefficient_with_scattering_by_density_of_states_microvolt_per_K": {"900 K": -464}, "undoped_seebeck_coefficient_by_axis_microvolt_per_K": {"a": {"900 K": -474}, "c": {"900 K": -130}}, "undoped_conductivity_over_relaxation_time_1e18_per_ohm_m_s": {"900 K": 0.0002}, "undoped_conductivity_over_relaxation_time_by_axis_1e18_per_ohm_m_s": {"a": {"900 K": 0.0002}, "c": {"900 K": 0.00021}}, "undoped_carriers_of_each_sign_per_cm3": {"900 K": 2900000000000000.0}, "fermi_level_above_the_conduction_band_bottom_eV": {"300 K": [-0.08, -0.01, 0.09, 0.37], "600 K": [-0.21, -0.09, 0.06, 0.35], "900 K": [-0.36, -0.18, 0.02, 0.32]}, "conductivity_mass_in_electron_masses": {"300 K": [0.52, 0.52, 0.55, 0.73], "600 K": [0.55, 0.56, 0.58, 0.76], "900 K": [0.6, 0.61, 0.63, 0.82]}, "seebeck_mass_in_electron_masses": {"300 K": [0.81, 0.81, 0.82, 0.99], "600 K": [0.83, 0.83, 0.84, 1.1], "900 K": [0.87, 0.88, 0.9, 1.1]}, "highest_power_factor_over_relaxation_time_1e10_W_per_m_K2_s": {"300 K": 5.8, "600 K": 16, "900 K": 31}, "doping_at_that_power_factor_per_cm3": {"300 K": 6e+19, "600 K": 2e+20, "900 K": 1e+21}, "seebeck_coefficient_at_that_power_factor_microvolt_per_K": {"300 K": -133, "600 K": -133, "900 K": -95}, "with_a_coefficient_of_at_least_100_microvolt_per_K": {"highest_power_factor_over_relaxation_time_1e10_W_per_m_K2_s": {"900 K": 31}, "doping_at_that_power_factor_per_cm3": {"900 K": 9e+20}, "seebeck_coefficient_at_that_power_factor_microvolt_per_K": {"900 K": -101}}, "gap_of_these_bands_eV": 1.66}, "structure": {"origin_choice": 2, "cell": {"a": 6.906, "c": 4.364}, "sites": [["Li", "2a", 0.75, 0.25, 0], ["Bi", "2c", 0.25, 0.25, -0.0103], ["Pd", "4e", 0, 0, 0.5], ["O", "8i", 0.25, 0.5239, 0.2622]], "relaxed_in": "r²SCAN", "starting_structure": "a measured one from the Crystallography Open Database"}, "ground_state": {"method": "r²SCAN", "program": "dft", "energy_above_hull_meV_per_atom": 0, "magnetic_order": "none"}, "notes_on_the_results": {"notes": ["The bands are r²SCAN's, corrected by a fit to HSE06's own levels at 37 k-points. Near the edges the fit misses a point that is left out of it by about 5 meV, on average.", "The bands have a gap of 1.66 eV, against a gap of 0.60 eV in r²SCAN with spin–orbit coupling.", "Within 0.3 eV of their bottom, the conduction bands have minima at A (one valley, shared by 2 bands). Valleys with a barrier of under 15 meV between them count as one.", "The undoped values hang on the gap, and the coefficient above all on the assumption that electrons and holes have the same relaxation time. At 900 K they hold only for a perfect crystal, since a real one's defects can outnumber so few carriers. At 900 K the coefficient can be tens of μV/K off, since the sums count no state over 18 kT from the Fermi level. At 300 and 600 K the gap is too wide for the sums to give them.", "The highest power factor is sought among the dopings of 10¹⁷ to 10²¹ per cm³ that give the coefficient the carriers' own sign, and leave the Fermi level within 0.5 eV of the gap. At 900 K it is still rising at one of those limits. At 900 K its coefficient is under 100 μV/K in size, so the carriers' own conduction of heat would leave a poor thermoelectric.", "The remaining notes are on the crystal's structure and ground state.", "In our tests on compounds of Rh, Ir, Pd, Pt or Au with oxygen or a halogen, so narrow a gap in r²SCAN was typically 45 to 65% narrower than HSE06's, which may itself be too wide."]}, "run_times": {"this_property": ["r²SCAN+SOC single point with band energies, 6 runs (16 atoms, 90 k-points): from 10 s (bands at 35 k-points) to 19 s (bands at 30 k-points) on 16 vCPUs, summing to 80 s.", "Gaussian-process model of a hybrid's correction to the bands, 3 runs: 1 s each on 4 vCPUs (AMD EPYC), summing to 3 s.", "HSE06+SOC single point with band energies, 2 runs (16 atoms, 16 k-points, light settings): 2.7 min (bands at 18 k-points) and 3.0 min (bands at 12 k-points) on 16 vCPUs (Intel Xeon).", "BoltzTraP2, band interpolation and Boltzmann transport (16 atoms, 7 bands, 118 irreducible k-points): 3 s on 4 vCPUs (AMD EPYC).", "BoltzTraP2, band interpolation and search for valleys (16 atoms, 7 bands, 118 irreducible k-points): 2 s on 4 vCPUs (AMD EPYC).", "Together these used 1.9 vCPU-hours."]}}